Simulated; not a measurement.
{"film": "amorphous In–Ga oxide (In:Ga = 1:1)", "defect": "one added O", "series": "Added O atoms in amorphous In–Ga oxide (In:Ga = 1:1), from site to site", "method": "Plane-wave PAW DFT in our DFT code, at the one k-point (¼, ¼, ¼) and at the film's own fixed lattice. r²SCAN found the structures, with the middle of a smooth cutoff at 330 eV in the searches and then at 540 eV. HSE06, DD-PBE0 and HISS are single points at those structures, at 510 eV. DD-PBE0 has 1/ε∞ = 0.275 of exact exchange, by the film's calculated ε∞, and HISS is a double range-separated hybrid. An even number of electrons was relaxed without spin, and then tested for a lower magnetic state in r²SCAN, but in the hybrids only at a peroxide's saddles with a narrow gap. \"HSE06, relaxed\" is no single point, but has each structure converged again in HSE06. At each charge DFT relaxed starting structures about the site. Where a first round of those gave a form of the wanted sort, with an even number of electrons, a learned potential proposed more. The lowest form of that sort was taken, which needn't be the lowest in the cell. Where hops were searched, it then settled, step by step, into any lower minimum that it reaches with its charge kept, either over less than 0.2 eV or, if that minimum is no hop away, by a way no higher than its lowest hop. The film wasn't annealed about it. At −2 the added O is an oxide ion like the rest, and is taken to be the one that is left over when all O are matched to the perfect film's sites by the least movement. At 0 two O are bonded, as a peroxide. The first starts lay within about 3.5 Å of the chosen O, and were followed wherever they relaxed to. The charge −1, which has one hole within 4.2 Å of the added O, was searched from their forms. A single hole counts as trapped if two atoms have at least 0.45 of its spin in r²SCAN, by Hirshfeld's moments. r²SCAN tends to spread a hole, and to distort the film too little about it. It may find none where a hybrid would, and the hybrids' single points may bind one too weakly. That, or a missed form, would make the correlation energy U too low. So a hole was also relaxed in HSE06 directly, with the metals pushed back from one O near the defect, and the spin set there. It began from r²SCAN's lowest minimum, or from the form with no hole, and r²SCAN's starts may include its result. In \"HSE06, relaxed\", levels and comparisons between sites take the lower of the two forms, unless that hole went over 4.2 Å away. Where it's over 0.1 eV the lower, those comparisons leave out the other methods' values that involve this charge, as a film's means always do. They leave out those values in every method where HSE06's hole didn't stay at the defect, and r²SCAN's lies over 0.2 eV above one that spread or went elsewhere. A formation energy has the Fermi level at the same method's conduction edge, counts O from ½O₂ at rest, and has Kumagai and Oba's correction for a charge's images. A level (q/q′) is the Fermi level at which those charges' lowest forms tie. Unless they say otherwise, levels are counted from the same method's conduction edge in the perfect cell, with its atoms at rest, so a positive one is in the band. The valence edge is that cell's highest filled level, and a level under it means that the holes would rather be in the band. Two charges' forms may lie at different places, and what is calculated from both then includes the energy of that move. The edges are from a 2×2×2 mesh through Γ. Electrons that spread over more than a quarter of the atoms are the band's, and give no value. Atoms' charges and spins, lengths and harmonic wavenumbers are r²SCAN's, the last with all but the defect's own atoms held. A free energy adds the ideal gases, those atoms' modes and an O₂'s spin states, less the chosen O's three modes for each O of the film that those atoms include or replace, and no other change in the film's vibrations or edges. To see whether the glass itself had relaxed, each of r²SCAN's forms was undone and relaxed, which can miss a gain. A form one hop away wasn't, and may include one. It's the end of a hop that was recorded, and others may end lower. In, Ga and Zn count as bonded to O, F or N within 2.65, 2.35 and 2.5 Å, and to Cl within 0.35 more. Two anions are bonded within 2.1 Å, or 2.3 with Cl. A metal's count of O leaves out an added O₂. Its bond to O is broken or made if it passes that length by 0.15 Å on both sides. Coordinates are in Å from the middle of the defect's anions, or from the O that has most of a lone hole, as are a form's distances to the chosen site and to other forms. The film's change leaves out any atom that is added or taken out, with its bonds.", "film's_making": "The film is modelled by 8 cubic, periodic and stoichiometric cells of 180 atoms, with no surface and no hydrogen of their own. A learned potential cooled each from a melt, at 10 K/ps from 1,900 to 700 K, at no pressure. r²SCAN relaxed the cells to zero pressure, though a cube keeps a shear stress of about 1 GPa, and aged them: it put a vacancy (neutral, and +2) or a proton at each O, or a hydride beside each metal atom, relaxed, undid that and relaxed again, and kept any form that was over 0.04 eV lower with no O–O or metal–metal bond. A wider search can still find lower ones. A sputtered or ALD film isn't made so, and its structure may differ.", "known_errors": "At 30 sites of ten such defects in three compositions, r²SCAN's search was repeated with up to twice the starts and other random shakes. Of their 55 forms, 51 kept their energy within 0.05 eV. The other four differed by 0.3 to 0.5 eV (20 to 35% of r²SCAN's mean gap), two each way, so a search can miss a lower form. In cells four times as large, relaxed again in r²SCAN at the lower cutoff and with no new search, 55 formation energies moved by 0.13 eV, and 39 levels by 0.12 (root mean squares; both about 9% of that gap). Those of charged added O, of two holes and of two trapped electrons moved by up to 0.5. At the same structures, 16 r²SCAN levels differed in VASP by 0.04 eV, and 47 formation energies by 0.08 (root mean squares; 3 and 6% of that gap). From each method's conduction edge, 27 two-electron levels of added O, and of N, F or Cl in an O's place, lay on average 0.60 eV higher in r²SCAN than in the RPA with G₀W₀'s edge, and 0.42 higher in HSE06 (20 and 14% of G₀W₀'s gap). DD-PBE0's and HISS's differed from the RPA's by 2 and 4% of it (root mean squares).", "lab_check": "No energy or level of this defect in an amorphous film was compared with a measurement, so those and their trends with composition are unchecked. We found no sound measured energy of a peroxide of In, Ga or Zn. In crystals, the enthalpies of making Li₂O₂, SrO₂ and BaO₂ from their metals' oxides and O₂ were compared with measured ones, at 298 K and with r²SCAN's harmonic modes. HSE06's were too high by 0.29 eV for each added O (a root mean square; 49% of their size), which misses our bar of 0.2 eV, DD-PBE0's by 49%, HISS's by 41% and r²SCAN's by 27%. HSE06's changes between metals were off by 17% of the measured changes, within our bar of 50%. HSE06's gap of amorphous InGaZnO₄ is 21% under measured ones, and DD-PBE0's and HISS's are 8 to 9% over.", "cell": {"atoms": "In36 Ga36 O108", "side_Å": 13.14, "film's_density_g/cm³": 6.02}, "site": "cell 1, site 124, an O that was chosen at random, apart from its cell's others", "cell's_gap_eV": {"r²SCAN": 1.6, "HSE06": 2.63, "DD-PBE0": 3.58, "HISS": 3.61, "HSE06, relaxed": 2.66}, "calculated_static_permittivity_in_the_correction": 12.9, "charges": [{"charge": "0", "starting_structures": "51", "it_is": "a peroxide ion", "bonds": ["O–O at 1.470 Å"], "its_anions": [{"atom": "O", "its_metals_(and_how_many_O_each_has)": "Ga at 1.94 Å (5 O), In at 2.27 Å (6 O)", "Bader_charge_e": -0.68}, {"atom": "O", "its_metals_(and_how_many_O_each_has)": "Ga at 1.89 Å (4 O), Ga at 2.07 Å (5 O)", "Bader_charge_e": -0.73}], "from_the_chosen_site_Å": 0.28, "film's_change": {"furthest_move": "O by 0.97 Å", "move_over_0.5_Å": "3 O", "bonds_broken": "2 In–O and 1 Ga–O", "bonds_made": "1 Ga–O"}, "atoms_within_3.5_Å_xyz": "O 0.30 -0.67 -0.07; O -0.30 0.67 0.07; Ga -1.24 -1.58 -0.81; Ga 0.13 1.83 -1.35; Ga -0.22 1.45 1.99; In 2.30 -0.46 0.98; O -2.59 -0.96 0.58; O -0.56 -0.25 2.79; O 1.63 1.37 1.97; O -1.94 -0.57 -2.19; O 0.69 0.89 -2.87; O -0.41 2.96 0.79; O 0.08 -2.40 -2.15; O 1.65 2.82 -1.16", "its_own_atoms'_wavenumbers_cm⁻¹": [888, 561, 498, 358, 256, 238], "formation_energy_eV": {"r²SCAN": 0.67, "HSE06": 0.82, "DD-PBE0": 0.8, "HISS": 0.72, "HSE06, relaxed": 0.81}, "to_add_for_a_free_energy_eV": {"against": "0.2 bar of O₂"}}, {"charge": "−1", "starting_structures": "16", "its_anions": [{"atom": "O", "its_metals_(and_how_many_O_each_has)": "Ga at 2.04 Å (6 O), Ga at 2.06 Å (5 O), In at 2.31 Å (6 O)", "Bader_charge_e": -0.82, "spin": 0.76}], "atoms_with_at_least_0.1_of_the_hole's_spin": [{"atom": "O", "its_metals_(and_how_many_O_each_has)": "Ga at 2.04 Å (6 O), Ga at 2.06 Å (5 O), In at 2.31 Å (6 O)", "Bader_charge_e": -0.82, "spin": 0.76, "is_the_defect's_own_atom": true}, {"atom": "O", "its_metals_(and_how_many_O_each_has)": "Ga at 1.89 Å (4 O), In at 2.11 Å (6 O), In at 2.20 Å (6 O)", "Bader_charge_e": -1.22, "spin": 0.1, "from_the_first_Å": 2.64, "is_the_defect's_own_atom": false}], "from_the_chosen_site_Å": 2.22, "film's_change": {"furthest_move": "O by 0.90 Å", "move_over_0.5_Å": "3 O", "bonds_broken": "3 In–O", "bonds_made": "1 In–O and 1 Ga–O"}, "atoms_within_3.5_Å_xyz": "O 0.00 0.00 0.00; Ga -1.26 0.64 -1.48; Ga -0.80 -1.84 0.45; In 1.74 1.52 -0.16; O -0.07 2.24 -1.13; O -2.07 -1.24 -0.90; O -0.72 1.72 1.87; O 2.53 -0.27 -0.92; O 2.10 -0.13 1.80; O 0.89 -2.60 0.30; O -1.00 -1.36 2.26; Ga 2.39 -1.50 0.52; O 0.07 -0.28 -2.90; O -2.70 1.11 -0.20; In 0.32 0.19 3.05", "formation_energy_eV": {"r²SCAN": 0.49, "HSE06": 0.69, "DD-PBE0": 0.26, "HISS": 0.14, "HSE06, relaxed": 0.64}, "of_which_the_images'_correction_in_r²SCAN_eV": 0.09, "the_hole_as_it_relaxed_in_HSE06_directly,_with_that_method's_lengths_and_spins": {"its_anions": [{"atom": "O", "its_metals_(and_how_many_O_each_has)": "Ga at 2.06 Å (6 O), Ga at 2.08 Å (5 O), In at 2.32 Å (6 O)", "spin": 0.85}], "atoms_with_at_least_0.1_of_the_hole's_spin": [{"atom": "O", "its_metals_(and_how_many_O_each_has)": "Ga at 2.06 Å (6 O), Ga at 2.08 Å (5 O), In at 2.32 Å (6 O)", "spin": 0.85, "is_the_defect's_own_atom": true}], "from_the_chosen_site_Å": 2.21, "from_the_other_charges'_forms_Å": {"0": 2.2, "−2": 0.1}, "film's_change": {"furthest_move": "O by 0.93 Å", "move_over_0.5_Å": "4 O", "bonds_broken": "3 In–O and 1 Ga–O", "bonds_made": "1 In–O and 1 Ga–O"}, "formation_energy_eV": {"HSE06, relaxed": 0.64}}}, {"charge": "−2", "starting_structures": "39", "it_is": "an oxide ion", "its_anions": [{"atom": "O", "its_metals_(and_how_many_O_each_has)": "Ga at 1.90 Å (5 O), Ga at 1.90 Å (6 O), In at 2.19 Å (6 O)", "Bader_charge_e": -1.3}], "from_the_chosen_site_Å": 2.24, "film's_change": {"furthest_move": "O by 0.84 Å", "move_over_0.5_Å": "4 O", "bonds_broken": "3 In–O and 2 Ga–O", "bonds_made": "1 In–O and 1 Ga–O"}, "atoms_within_3.5_Å_xyz": "O 0.00 0.00 0.00; Ga -0.74 -1.67 0.54; Ga -1.26 0.71 -1.23; In 1.61 1.48 -0.03; O -0.15 2.39 -0.92; O -2.16 -1.16 -0.77; O 2.69 -0.19 -0.78; O 2.06 -0.04 1.91; O 0.93 -2.61 0.51; Ga 2.37 -1.41 0.62; O 0.12 -0.22 -2.85; O -1.02 -1.27 2.38; O -0.77 1.87 2.11; O -2.75 1.21 -0.01; In 0.28 0.29 3.14", "its_own_atoms'_wavenumbers_cm⁻¹": [596, 530, 286], "highest_filled_Kohn–Sham_level,_where_it's_over_the_valence_edge_and_lies_at_the_defect,_from_the_conduction_edge_eV": {"r²SCAN": -0.87, "HSE06": -1.91, "DD-PBE0": -2.85, "HISS": -2.87, "HSE06, relaxed": -2.01}, "formation_energy_eV": {"r²SCAN": -0.31, "HSE06": -0.43, "DD-PBE0": -1.25, "HISS": -1.39, "HSE06, relaxed": -0.51}, "of_which_the_images'_correction_in_r²SCAN_eV": 0.43, "to_add_for_a_free_energy_eV": {"against": "0.2 bar of O₂"}}], "between_the_charges'_forms_in_r²SCAN_Å": {"0 and −1": 2.2, "0 and −2": 2.2, "−1 and −2": 0.2}, "levels_from_the_conduction_edge_eV": {"(0/−2)": {"r²SCAN": -0.49, "HSE06": -0.62, "DD-PBE0": -1.02, "HISS": -1.05, "HSE06, relaxed": -0.66}, "(0/−1)": {"r²SCAN": -0.18, "HSE06": -0.14, "DD-PBE0": -0.54, "HISS": -0.58, "HSE06, relaxed": -0.17}, "(−1/−2)": {"r²SCAN": -0.8, "HSE06": -1.11, "DD-PBE0": -1.51, "HISS": -1.53, "HSE06, relaxed": -1.15}}, "those_levels_over_the_valence_edge_eV": {"(0/−2)": {"r²SCAN": 1.11, "HSE06": 2.01, "DD-PBE0": 2.55, "HISS": 2.56, "HSE06, relaxed": 2.0}, "(0/−1)": {"r²SCAN": 1.42, "HSE06": 2.5, "DD-PBE0": 3.03, "HISS": 3.04, "HSE06, relaxed": 2.49}, "(−1/−2)": {"r²SCAN": 0.8, "HSE06": 1.52, "DD-PBE0": 2.07, "HISS": 2.09, "HSE06, relaxed": 1.51}}, "correlation_energy_U,_the_second_electron's_level_less_the_first's_eV": {"r²SCAN": -0.63, "HSE06": -0.98, "DD-PBE0": -0.96, "HISS": -0.95, "HSE06, relaxed": -0.98}, "stablest_of_these_charges_at_the_conduction_edge,_before_any_hop": {"r²SCAN": "−2", "HSE06": "−2", "DD-PBE0": "−2", "HISS": "−2", "HSE06, relaxed": "−2"}, "those_methods_agree_on_it": true, "notes": ["At charge 0, this is the form into which it settled while its hops were searched, 0.07 eV under the first search's lowest in r²SCAN."], "note_on_the_runs": "A run of rough relaxations has up to four, with the time of all and the steps of the longest.", "run_times": ["rough r²SCAN relaxations of a search, in our DFT code, 48 runs (180 to 181 atoms): 195 to 2,566 s each on 4 vCPUs (AMD EPYC, Intel Xeon).", "relaxations with a learned potential, and not DFT, 2 runs (181 atoms): 3 to 7 s each on one shared H100.", "r²SCAN relaxation and single point, in our DFT code, 11 runs (180 to 181 atoms): 174 to 840 s each on 8 vCPUs (AMD EPYC, Intel Xeon).", "single points in HSE06, DD-PBE0, HISS, with the search for lower states, in our DFT code, 6 runs (181 atoms): 42 to 127 s each on one H100.", "HSE06 relaxation and single point, in our DFT code, 8 runs (181 atoms): 22 to 66 s each on one H100.", "r²SCAN force constants by finite differences, in our DFT code, 5 runs (180 to 181 atoms): 323 to 1,372 s each on 8 vCPUs (AMD EPYC, Intel Xeon).", "the molecule O₂ in each method, in our DFT code (2 atoms): 256 s on 8 vCPUs (AMD EPYC).", "rough r²SCAN relaxations of a search, in our DFT code (180 atoms): 9 s on one H200.", "r²SCAN relaxation and single point, in our DFT code (180 atoms): 14 s on one H200.", "single points in HSE06, DD-PBE0, HISS, with the search for lower states, in our DFT code (180 atoms): 38 s on one H200.", "HSE06 relaxation and single point, in our DFT code (180 atoms): 20 s on one H200.", "single points in r²SCAN, HSE06, DD-PBE0, HISS, with the search for lower states, in our DFT code (180 atoms): 132 s on one H200.", "single points in HSE06, with the search for lower states, in our DFT code (180 atoms): 41 s on one H200."]}